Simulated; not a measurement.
{"title": "H₂O breaking the Si–O back bond of (*O)₃Si(OH), on α-cristobalite SiO₂(101) with 4.9 single silanols per nm²", "sort": "cleavage of a back bond", "process": "chemical etching, by neutral molecules or atoms in a vacuum, with no ions, light or solvent", "equation": "(*O)₃Si(OH) + H₂O(g) → (*O)₂Si(OH)₂ + *OH", "notation": "A star marks an atom that is bound to the rest of the solid, a dot a dangling bond, and (g) one molecule or atom in the gas.", "surface": "α-cristobalite SiO₂(101) with 4.9 single silanols per nm².", "molecules": ["H₂O, water"], "series": [{"series": "A molecule breaks one of a surface atom's bonds (the proton's relay: none; the surface: α-cristobalite SiO₂(101) with 4.9 single silanols per nm²; the site: 1; the bond: to *O (a back bond); the atom's end groups: (OH); the atom's bonds to the solid: 3)", "what_changes": "the etchant", "here": "H₂O"}, {"series": "A molecule breaks one of a surface atom's bonds (the etchant: H₂O; the surface: α-cristobalite SiO₂(101) with 4.9 single silanols per nm²; the site: 1; the bond: to *O (a back bond); the atom's end groups: (OH); the atom's bonds to the solid: 3)", "what_changes": "the proton's relay", "here": "none"}, {"series": "A molecule breaks one of a surface atom's bonds (the etchant: H₂O; the proton's relay: none; the surface: α-cristobalite SiO₂(101) with 4.9 single silanols per nm²; the site: 1; the bond: to *O (a back bond); the atom's bonds to the solid: 3)", "what_changes": "the atom's end groups", "here": "(OH)"}, {"series": "A molecule breaks one of a surface atom's bonds (the etchant: H₂O; the proton's relay: none; the atom's end groups: (OH); the atom's bonds to the solid: 3; the kind of bond: one to the solid)", "what_changes": "the surface and its site, and where an atom has unlike bonds the one that breaks", "here": "α-cristobalite SiO₂(101) with 4.9 single silanols per nm²; site 1; (*O)₃Si(OH); bond to *O (a back bond)"}, {"series": "A molecule breaks one of a surface atom's bonds (the etchant: H₂O; the proton's relay: none; the surface: α-cristobalite SiO₂(101) with 4.9 single silanols per nm²; the site: 1; the atom's end groups at first: (OH); the kind of bond: one to the solid; the earlier steps' gas: H₂O)", "what_changes": "the number of earlier steps on that atom", "here": "0, (*O)₃Si(OH), bond to *O (a back bond)"}], "method": {"slab": "The slab was cut from the bulk crystal, with two sheets of tetrahedra. Its lowest layers are held at the bulk's places, and their cut bonds are capped with H. Its top was annealed with the learned potential PET-MAD-S 1.6, and r²SCAN+rVV10 then chose among several forms. For this record DFT relaxed all but the 40 held atoms of the slab's 112 (Si₃₂H₁₆O₆₄), in a periodic cell of 12.86 by 12.86 Å at 99° (1.63 nm²) that is 22.5 Å high.", "dft": "Plane-wave PAW DFT, with a cutoff of 540 eV (around which the plane waves fade out), the Γ point alone, Gaussian smearing of 0.01 eV and a dipole correction. Each gas is one molecule in a box, at the same cutoff. Structures were converged on r²SCAN+rVV10's own forces, to 0.03 eV/Å unless a doubt says otherwise, by our optimiser, in which a learned potential only chooses the next point. Each energy is then a single point with a search for lower electronic states, magnetic ones included. The values in HSE06-D3(BJ), rev-vdW-DF2, RPBE and ωB97M-V are such single points on r²SCAN+rVV10's structures, and not those methods' own minima or saddles. RPBE has no dispersion term, so can put a state that dispersion binds, as it does a large adsorbed molecule, far too high.", "search": "Paths were searched with the potential PET-MAD (PET-MAD-S 1.6, learned from r²SCAN without spin), with D3(BJ) added. From 3 choices of reacting atoms it relaxed 179 poses with the bonds half made, tried to climb from 26 of them to saddles, and drove the bonds from 16 other starts, and found 40 paths, repeats included. 8 of the lowest paths were then tried in DFT. The record gives one that runs downhill from the gas if there is one, and otherwise the lowest, preferring those without side reactions. Each saddle has a negative curvature in DFT, and was followed down on both sides. A lower path, or another reaction altogether, may exist. Any barrier between the gas and the path's start wasn't searched for in DFT. Beside those counts, a second search from 40 new starts, with another learned potential, offered DFT two further paths. The lowest product was also sought by a second search, from new starts.", "clusters": "A value “on a cluster” is the slab's in ωB97M-V, plus the named method's less ωB97M-V's on H8O5Si2, which is cut from each structure around the reacting atoms, with H on its 5 cut bonds. A gas is its own cluster. Those runs are the DFT code's, all-electron and scalar-relativistic, with the functionals in x2c-TZVPPall with added diffuse functions, and with no counterpoise correction. CCSD(T) is on restricted Hartree–Fock orbitals, with a frozen core and frozen natural orbitals, in x2c-TZVPPall, and MP2 adds the step to x2c-QZVPPall with diffuse functions, without extrapolating. Whatever the cluster leaves out, such as most of a molecule's binding by dispersion, stays the hybrid's. As a test of the cut, the change from r²SCAN+rVV10 to ωB97M-V in the barrier differs by 0.02 eV between cluster and slab, or 1% of that value. The lowest product has a cluster of its own, around its reacting atoms and any other changed bonds, which is cut from the surface before the step too. No test of that cut is given.", "zero_point_terms": "They are harmonic, from the vibrations of 10 atoms at and around the reacting bonds, with all the others held.", "warnings": "The optimiser's points go through the program's interface for dynamics, which can warn of a trajectory's energy whenever the search jumps to an unrelated structure. A real change of electronic state at a given structure shows against its single point, and is then listed as a doubt."}, "known_errors": ["Where 17 saddles from the same search were set against experiments, mostly for small molecules on silicon and metals, r²SCAN+rVV10's energy from the gas was off by 0.38 eV on average (70% of their mean size), and too low in 16. Against seven measured activation energies of eliminations from silanes, halodisilanes and germanes in the gas, r²SCAN+rVV10 with zero-point terms was off by 0.18 eV on average (8%), and missed our mark on the changes between like reactions (0.28 eV off, or about 100% of their mean size). On those molecules ωB97M-V (7%) and CCSD(T) (5%) met our marks. The highest step of one atom's removal didn't predict the measured activation energies of eight whole etches of Si and SiO₂, and missed our mark. Three of those, all by halogens or their atoms, had a stage for which no path to a stable product was found, and the other five were off by 0.8 eV on average (about 80%).", "In a random 44 steps with a whole barrier, a harder search from another seed moved that by a mean 0.04 eV (3%), and lowered no highest saddle by over 0.05 eV, but in two it found only a barrier 0.3 or 0.5 eV (5 or 48%) higher. Of eight with a partial or stray path, it lowered one by 1.05 eV (75% of those barriers' mean). Of 11 with no barrier, it gave a saddle in one. ", "Energies are electronic ones, extrapolated to no smearing, with no zero-point, thermal or entropy terms and no spin–orbit coupling. They hold for this slab and coverage, and the slab's size wasn't varied for this case."], "reacting_bonds": {"mechanism_searched": "The reacting Si atom gains OH, and the O atom from which it parts gains H.", "site_and_mechanism": "directly", "bonds_to_form": ["Si81–O113", "O85–H114"], "bonds_to_break": ["O113–H114", "Si81–O85"]}, "outcome": "One saddle was found on the path.", "values": [{"quantity": "barrier", "definition": "The energy of the saddle less that of the path's start.", "eV": {"r²SCAN+rVV10": 1.67, "CCSD(T) on a cluster": 1.85, "HSE06-D3(BJ)": 1.76, "rev-vdW-DF2": 1.63, "RPBE": 1.83, "ωB97M-V": 1.75}, "agreement": "The slab's 4 methods with dispersion span 0.13 eV, or 8% of r²SCAN+rVV10's value.", "zero_point_term_to_add_eV": {"r²SCAN+rVV10": -0.09}}, {"quantity": "saddle's energy from the gas", "definition": "The energy of the saddle less that of the reactants apart. It's negative where the saddle lies below the gas's level.", "eV": {"r²SCAN+rVV10": 0.95, "CCSD(T) on a cluster": 1.19, "HSE06-D3(BJ)": 1.05, "rev-vdW-DF2": 0.95, "RPBE": 1.44, "ωB97M-V": 1.09}, "agreement": "The slab's 4 methods with dispersion agree on the sign, and span 0.14 eV, or 15% of r²SCAN+rVV10's value. RPBE, without dispersion, has the same sign as r²SCAN+rVV10.", "zero_point_term_to_add_eV": {"r²SCAN+rVV10": 0.02}}, {"quantity": "reverse barrier", "definition": "The energy of the saddle less that of the path's end.", "eV": {"r²SCAN+rVV10": 0.65, "CCSD(T) on a cluster": 0.78, "HSE06-D3(BJ)": 0.67, "rev-vdW-DF2": 0.52, "RPBE": 0.36, "ωB97M-V": 0.71}, "agreement": "The slab's 4 methods with dispersion span 0.19 eV, or 29% of r²SCAN+rVV10's value.", "zero_point_term_to_add_eV": {"r²SCAN+rVV10": -0.09}}, {"quantity": "adsorption energy", "definition": "The energy of the path's start less that of the reactants apart. It's negative where the gas binds, before it reacts. Only places near the reacting sites were searched.", "eV": {"r²SCAN+rVV10": -0.73, "CCSD(T) on a cluster": -0.66, "HSE06-D3(BJ)": -0.71, "rev-vdW-DF2": -0.68, "RPBE": -0.39, "ωB97M-V": -0.66}, "agreement": "The slab's 4 methods with dispersion agree on the sign, and span 0.07 eV, or 10% of r²SCAN+rVV10's value. RPBE, without dispersion, has the same sign as r²SCAN+rVV10.", "zero_point_term_to_add_eV": {"r²SCAN+rVV10": 0.11}}, {"quantity": "reaction energy", "definition": "The energy of the path's end less that of the reactants apart. It's negative where the step releases energy. The product is the minimum in which this path ends, and may not be the lowest.", "eV": {"r²SCAN+rVV10": 0.3, "CCSD(T) on a cluster": 0.4, "HSE06-D3(BJ)": 0.38, "rev-vdW-DF2": 0.44, "RPBE": 1.08, "ωB97M-V": 0.38}, "agreement": "The slab's 4 methods with dispersion agree on the sign, and span 0.14 eV, or 47% of r²SCAN+rVV10's value. RPBE, without dispersion, has the same sign as r²SCAN+rVV10.", "zero_point_term_to_add_eV": {"r²SCAN+rVV10": 0.11}}, {"quantity": "reaction energy to the lowest product found", "definition": "The same equation's energy, to the lowest product of a separate search over sites and conformers, which a learned potential proposed and DFT relaxed. No path to that product was calculated. This case's series take this value. Its route or site: directly. In it O57 is bonded to H114 and Si53; Si81 is bonded to O105, O78, O85 and O113; O113 is bonded to H115 and Si81; H114 is bonded to O57.", "eV": {"r²SCAN+rVV10": -0.16, "CCSD(T) on a cluster": -0.05, "HSE06-D3(BJ)": -0.05, "rev-vdW-DF2": -0.06, "RPBE": 0.31, "ωB97M-V": -0.12}, "agreement": "The slab's 4 methods with dispersion agree on the sign, and span 0.11 eV, or 69% of r²SCAN+rVV10's value. RPBE, without dispersion, has the opposite sign to r²SCAN+rVV10."}], "rate_constants": {"about": "log₁₀ of rates in s⁻¹ over one saddle at one site, by harmonic transition-state theory. Each takes its method's energies, and r²SCAN+rVV10's quantum vibrations of the atoms that the zero-point terms cover, with those under 50 cm⁻¹ raised to that. The spread is that of the methods with dispersion. It isn't the whole error, since tunnelling, other paths, anharmonic motion and the other atoms' entropy are left out. None is given where a barrier is too low for the theory, or from a molecule that the method binds by under 3kT. They haven't been checked against measurements, and aren't rates of growth or etching.", "tables": [{"of": "From the gas over the saddle. It's for a free site and an ideal gas at 1 Torr, and holds while adsorbed molecules mostly desorb again. None is given where they would mostly fill the site.", "rates": [{"celsius": 25, "log10_per_second": {"r²SCAN+rVV10": null, "CCSD(T) on a cluster": -18.3, "HSE06-D3(BJ)": -15.9, "rev-vdW-DF2": -14.3, "RPBE": -22.5, "ωB97M-V": -16.6}}, {"celsius": 250, "log10_per_second": {"r²SCAN+rVV10": -7.5, "CCSD(T) on a cluster": -9.8, "HSE06-D3(BJ)": -8.4, "rev-vdW-DF2": -7.5, "RPBE": -12.2, "ωB97M-V": -8.9}, "spread_in_decades": 2.3}, {"celsius": 600, "log10_per_second": {"r²SCAN+rVV10": -3.8, "CCSD(T) on a cluster": -5.2, "HSE06-D3(BJ)": -4.4, "rev-vdW-DF2": -3.8, "RPBE": -6.6, "ωB97M-V": -4.6}, "spread_in_decades": 1.4}]}, {"of": "From the path's start over the saddle. The molecule can desorb instead, so this doesn't rank gases by how readily they react.", "rates": [{"celsius": 25, "log10_per_second": {"r²SCAN+rVV10": -14.4, "CCSD(T) on a cluster": -17.4, "HSE06-D3(BJ)": -15.8, "rev-vdW-DF2": -13.7, "RPBE": -17.1, "ωB97M-V": -15.7}, "spread_in_decades": 3.7}, {"celsius": 250, "log10_per_second": {"r²SCAN+rVV10": -3.0, "CCSD(T) on a cluster": -4.7, "HSE06-D3(BJ)": -3.8, "rev-vdW-DF2": -2.6, "RPBE": -4.5, "ωB97M-V": -3.8}, "spread_in_decades": 2.1}, {"celsius": 600, "log10_per_second": {"r²SCAN+rVV10": 3.1, "CCSD(T) on a cluster": 2.1, "HSE06-D3(BJ)": 2.6, "rev-vdW-DF2": 3.3, "RPBE": 2.1, "ωB97M-V": 2.6}, "spread_in_decades": 1.2}]}, {"of": "Backwards from the path's end over the saddle.", "rates": [{"celsius": 25, "log10_per_second": {"r²SCAN+rVV10": 3.1, "CCSD(T) on a cluster": 0.8, "HSE06-D3(BJ)": 2.7, "rev-vdW-DF2": 5.3, "RPBE": 8.0, "ωB97M-V": 2.0}, "spread_in_decades": 4.5}, {"celsius": 250, "log10_per_second": {"r²SCAN+rVV10": 7.2, "CCSD(T) on a cluster": 5.9, "HSE06-D3(BJ)": 7.0, "rev-vdW-DF2": 8.5, "RPBE": 10.0, "ωB97M-V": 6.6}, "spread_in_decades": 2.6}, {"celsius": 600, "log10_per_second": {"r²SCAN+rVV10": 9.4, "CCSD(T) on a cluster": 8.6, "HSE06-D3(BJ)": 9.2, "rev-vdW-DF2": 10.1, "RPBE": 11.0, "ωB97M-V": 9.0}, "spread_in_decades": 1.5}]}]}, "states": {"about": "All of these are r²SCAN+rVV10's, unless a key names another method. An atom's number is its place in the cell, and a bonded neighbour is any atom within about 1.3 times the sum of the covalent radii, which at a saddle can be a mere contact. Energies count from the surface before the step, with any arriving gas far away. An imaginary wavenumber is from DFT's curvature along a direction that the optimiser's model gave, so its size is a lower limit. Stiff vibrations are the harmonic ones above 1300 cm⁻¹, of the atoms around the reacting bonds alone. A slab's gap and edges are those of the whole thin slab at its k-points, surface states and underside included, so they aren't the material's own. Where a molecule has no bound empty level, its LUMO is a state of its box. The dipole is the whole cell's, and is positive where its positive end is on top.", "in_order": [{"state": "the surface before the step", "is": "a minimum", "lengths_Å": {"Si81–O85": 1.62}, "stiff_vibrations_per_cm": [3805], "bonded_neighbours_Å": {"Si81": "O85 1.62, O78 1.62, O57 1.62, O105 1.63", "O85": "Si81 1.62, Si61 1.62"}, "bader_charges_e": {"Si81": 3.35, "O85": -1.68}, "gap_eV": {"r²SCAN+rVV10": 6.72, "HSE06-D3(BJ)": 7.77}, "band_edges_from_the_vacuum_eV": {"r²SCAN+rVV10": {"highest_filled": -8.31, "lowest_empty": -1.59}, "HSE06-D3(BJ)": {"highest_filled": -9.17, "lowest_empty": -1.4}}, "dipole_e_Å": -0.08, "angles_deg": {"Si81–O85–Si61": 141}}, {"state": "the arriving gas", "is": "a molecule of H₂O", "lengths_Å": {"O113–H114": 0.96}, "stiff_vibrations_per_cm": [1642, 3811, 3913], "bonded_neighbours_Å": {"O113": "H114 0.96, H115 0.96", "H114": "O113 0.96"}, "bader_charges_e": {"O113": -1.13, "H114": 0.57}, "homo_lumo_gap_eV": {"r²SCAN+rVV10": 7.22, "HSE06-D3(BJ)": 7.97}}, {"state": "the path's start", "is": "a minimum", "energy_eV": -0.73, "lengths_Å": {"Si81–O113": 3.6, "O85–H114": 5.16, "O113–H114": 0.96, "Si81–O85": 1.61}, "stiff_vibrations_per_cm": [1657, 3458, 3761, 3853], "bonded_neighbours_Å": {"Si81": "O85 1.61, O57 1.61, O78 1.62, O105 1.64", "O85": "Si81 1.61, Si61 1.62", "O113": "H114 0.96, H115 0.98", "H114": "O113 0.96"}, "bader_charges_e": {"Si81": 3.35, "O85": -1.68, "O113": -1.21, "H114": 0.59, "sum over the atoms from the gas": 0.02}, "gap_eV": {"r²SCAN+rVV10": 6.54, "HSE06-D3(BJ)": 7.58}, "dipole_e_Å": 0.26}, {"state": "the saddle", "is": "a saddle", "energy_eV": 0.95, "lengths_Å": {"Si81–O113": 1.81, "O85–H114": 1.14, "O113–H114": 1.28, "Si81–O85": 1.88}, "angles_deg": {"H114–O113–Si81": 80, "O85–Si81–O113": 72, "O113–H114–O85": 128, "Si81–O85–H114": 80}, "imaginary_wavenumber_per_cm": 777, "stiff_vibrations_per_cm": [1987, 3668, 3849], "bonded_neighbours_Å": {"Si81": "O78 1.63, O57 1.67, O105 1.67, O113 1.81, O85 1.88", "O85": "H114 1.14, Si61 1.64, Si81 1.88", "O113": "H115 0.96, Si81 1.81", "H114": "O85 1.14"}, "bader_charges_e": {"Si81": 3.34, "O85": -1.57, "O113": -1.34, "H114": 0.65, "sum over the atoms from the gas": -0.08}, "gap_eV": {"r²SCAN+rVV10": 6.45, "HSE06-D3(BJ)": 7.5}, "dipole_e_Å": 0.11}, {"state": "the path's end", "is": "a minimum", "energy_eV": 0.3, "lengths_Å": {"Si81–O113": 1.64, "O85–H114": 0.97, "O113–H114": 1.58, "Si81–O85": 3.34}, "stiff_vibrations_per_cm": [3468, 3519, 3878], "bonded_neighbours_Å": {"Si81": "O57 1.61, O78 1.62, O105 1.63, O113 1.64", "O85": "H114 0.97, Si61 1.59", "O113": "H115 0.96, Si81 1.64", "H114": "O85 0.97"}, "bader_charges_e": {"Si81": 3.34, "O85": -1.51, "O113": -1.43, "H114": 0.67, "sum over the atoms from the gas": -0.14}, "gap_eV": {"r²SCAN+rVV10": 6.37, "HSE06-D3(BJ)": 7.41}, "dipole_e_Å": 0.24}]}, "structures": {"about": "Positions in Å of the reacting groups and the atoms that hold them, with the vacuum along +z. The minima and saddles are r²SCAN+rVV10's. The slab is periodic in its plane, so two bonded atoms may be printed a cell apart.", "the path's start": "O57 5.27 11.13 11.63; Si61 7.40 14.06 11.88; O78 3.76 13.14 12.41; Si81 5.09 12.29 12.75; O85 6.36 13.27 12.83; O105 4.85 11.60 14.22; O113 2.63 12.79 15.33; H114 2.57 12.64 16.28; H115 3.50 12.42 15.06", "the saddle": "O57 5.32 11.20 11.74; Si61 7.40 14.03 11.84; O78 3.67 13.07 12.43; Si81 4.86 12.14 13.04; O85 6.38 13.22 12.83; O105 4.23 10.92 14.00; O113 5.08 13.09 14.56; H114 6.10 13.47 13.90; H115 5.14 12.55 15.35", "the path's end": "O57 5.10 10.88 11.69; Si61 7.51 14.40 11.79; O78 3.57 12.77 12.53; Si81 4.52 11.56 13.03; O85 6.49 14.25 13.01; O105 3.67 10.55 13.99; O113 5.74 12.06 14.00; H114 6.36 13.42 13.51; H115 5.65 11.82 14.93"}, "run_times": ["search for the lowest product with the learned potential PET-MAD and D3(BJ) (115 atoms): 684 s on 16 vCPUs (AMD EPYC).", "search for the step's paths with the learned potential PET-MAD and D3(BJ) (115 atoms): 2,287 s on 16 vCPUs (AMD EPYC).", "starts for a second search with the learned potential PET-MAD and D3(BJ) (115 atoms): 371 s on 8 vCPUs (AMD EPYC).", "searches for saddles and their ends with a learned potential, and not DFT (115 atoms): 78 s on one shared H100.", "single points on a second search's paths with the learned potential PET-MAD and D3(BJ) (115 atoms): 115 s on 4 vCPUs (AMD EPYC).", "r²SCAN+rVV10 relaxation, with the learned potential PET-MAD choosing the steps, 9 runs (112 to 115 atoms): 32 to 165 s each on 16 vCPUs (AMD EPYC, Intel Xeon).", "r²SCAN+rVV10 single point, with a search for lower electronic states, 12 runs (112 to 115 atoms): 34 to 77 s each on 16 vCPUs (AMD EPYC, Intel Xeon).", "r²SCAN+rVV10 relaxation of a molecule in the DFT code, with the learned potential PET-MAD choosing the steps (3 atoms): 9 s on 8 vCPUs (AMD EPYC).", "r²SCAN+rVV10 single point of a molecule in the DFT code, with a search for lower electronic states (3 atoms): 13 s on 8 vCPUs (AMD EPYC).", "r²SCAN+rVV10 search for saddles and their ends in the DFT code, with the learned potential PET-MAD choosing the steps (115 atoms): 1,448 s on 16 vCPUs (AMD EPYC).", "first guesses at the step's saddles with the learned potential PET-MAD and D3(BJ) (115 atoms): 328 s on 16 vCPUs (AMD EPYC).", "relaxations with a learned potential, and not DFT (115 atoms): 25 s on one shared H100.", "checks of the proposed structures with the learned potential PET-MAD and D3(BJ) (115 atoms): 21 s on 8 vCPUs (AMD EPYC).", "rev-vdW-DF2 single point, with a search for lower electronic states, 2 runs (112 to 115 atoms): 28 to 100 s each on 16 vCPUs (AMD EPYC, Intel Xeon).", "RPBE single point, with a search for lower electronic states, 2 runs (112 to 115 atoms): 18 to 36 s each on 16 vCPUs (AMD EPYC).", "HSE06-D3(BJ) single point, with a search for lower electronic states (115 atoms): 14 s on one H200.", "ωB97M-V single point, with a search for lower electronic states, 2 runs (112 to 115 atoms): 20 to 22 s each on one H200.", "rev-vdW-DF2 single point of a molecule in the DFT code, with a search for lower electronic states (3 atoms): 9 s on 8 vCPUs (AMD EPYC).", "RPBE single point of a molecule in the DFT code, with a search for lower electronic states (3 atoms): 6 s on 8 vCPUs (AMD EPYC).", "HSE06-D3(BJ) single point of a molecule in the DFT code, with a search for lower electronic states (3 atoms): 11 s on 8 vCPUs (AMD EPYC).", "ωB97M-V single point of a molecule in the DFT code, with a search for lower electronic states (3 atoms): 30 s on 8 vCPUs (AMD EPYC).", "HSE06-D3(BJ) single point, with a search for lower electronic states (112 atoms): 17 s on one H100.", "rev-vdW-DF2 single points on 3 structures in the DFT code, with a search for lower electronic states (115 atoms): 146 s on 16 vCPUs (AMD EPYC).", "RPBE single points on 3 structures in the DFT code, with a search for lower electronic states (115 atoms): 87 s on 16 vCPUs (AMD EPYC).", "HSE06-D3(BJ) single points on 3 structures in the DFT code, with a search for lower electronic states (115 atoms): 34 s on one H200.", "ωB97M-V single points on 3 structures in the DFT code, with a search for lower electronic states (115 atoms): 58 s on one H200.", "r²SCAN+rVV10 force constants by finite differences in the DFT code, 4 runs (112 to 115 atoms): 238 to 637 s each on 16 vCPUs (AMD EPYC, Intel Xeon).", "r²SCAN+rVV10 force constants by finite differences in the DFT code (3 atoms): 32 s on 8 vCPUs (AMD EPYC).", "single points of a molecule or a capped cluster in HSE06-D3(BJ), ωB97M-V, r²SCAN+rVV10, in a triple-zeta basis, in the DFT code, 7 runs (3 to 15 atoms): 2 to 17 s each on 8 vCPUs (AMD EPYC, AMD EPYC 9755).", "CCSD(T) of a molecule or a capped cluster in a triple-zeta basis, with MP2 in a quadruple-zeta one, in the DFT code, 6 runs (12 to 15 atoms): 29 to 48 s each on 16 vCPUs (AMD EPYC, AMD EPYC 9755).", "CCSD(T) of a molecule or a capped cluster in a triple-zeta basis, with MP2 in a quadruple-zeta one, in the DFT code (3 atoms): 3 s on 8 vCPUs (AMD EPYC)."]}